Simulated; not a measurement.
{"film": "amorphous Ga₂O₃", "defect": "one added H", "method": "Plane-wave PAW DFT in VASP 6.6.1, with the potentials In_d, Ga_d_GW, Zn, O and H, at 450 eV, in a periodic amorphous cell of about 72 metal atoms, made self-consistent at the one k-point (¼, ¼, ¼). Each run begins with a rough one in PBEsol, which in a charged cell gives a BRMIX warning, as it starts from neutral atoms. Every run is a single point at a structure that r²SCAN relaxed in our DFT code, in a cell that a learned potential had quenched. A defect's structure is a minimum from a search about one site. It needn't be the lowest there, nor its charge the stable one. The cell has one defect for about 100 O, and a uniform background cancels any charge. Its O are matched to the perfect film's by the least movement, which also names any vacant site, and a distance from the defect is from the nearest of that site and its H. r²SCAN and LAK are meta-GGAs, and HSE06 is a screened hybrid. A hyperfine coupling, as ESR or ENDOR sees it, is between the cell's one unpaired electron and a nucleus, with the atoms at rest, scalar relativity and no spin–orbit coupling. It has an isotropic (Fermi contact) part and a dipolar one, and its principal values include both. The core's polarisation is included for O, and left out for the metals. The nuclear g-factors are 5.586 for ¹H, −0.758 for ¹⁷O, 1.231 for ¹¹⁵In, 1.344 for ⁶⁹Ga and 0.350 for ⁶⁷Zn, from PySCF's table. An atom's spin is that within its own sphere, so the atoms' spins add up to less than one, and H's small sphere holds only about 37% of a neutral H atom's. The spread is the share of the atoms over which the spin lies, by the participation ratio of their spins' sizes. The pattern's standard deviation is that in field of all the ESR lines together, resolved splittings included, from the couplings of all the cell's In, Ga and H, taken as those isotopes, over all directions, at a g of 2 and in a much greater field. It isn't one line's width, and where one nucleus gives most of it, ESR may see separate lines. In, Ga and Zn count as bonded to O within 2.65, 2.35 and 2.5 Å, and to H within 2.45, 2.2 and 2.25, and H to O within 1.3.", "film's_making": "The film is modelled by 8 cubic, periodic and stoichiometric cells of 180 atoms, with no surface and no hydrogen of their own. A learned potential cooled each from a melt, at 10 K/ps from 1,900 to 700 K, at no pressure. r²SCAN relaxed the cells to zero pressure, though a cube keeps a shear stress of about 1 GPa, and aged them: it put a vacancy (neutral, and +2) or a proton at each O, or a hydride beside each metal atom, relaxed, undid that and relaxed again, and kept any form that was over 0.04 eV lower with no O–O or metal–metal bond. A wider search can still find lower ones. A sputtered or ALD film isn't made so, and its structure may differ.", "known_errors": "Such a form is almost never the stable one, and many sites have none. Of about 2,100, 99% lay over the mean of the two neighbouring charges in HSE06, and a neutral H atom by 1.7 to 3.2 eV. In eight small radicals in r²SCAN, each element's largest principal values were on average within 3% of those of PySCF with all electrons. In another, whose spin lies in a p orbital of O, r²SCAN's isotropic part there was 50% too large, and HSE06's 4%. At a Zn with spin in its d shell, the core's term that is left out can exceed the isotropic coupling. In six defects' cells in r²SCAN, four k-points moved the largest isotropic coupling by at most 3%, though in three the gap closed, so a larger cell, which wasn't tried, might not hold the electron so. LAK's and HSE06's values are at r²SCAN's structure, and would differ at their own. No second code has repeated a film.", "lab_check": "Against the largest principal values at ten nuclei, of interstitial Zn in ZnSe, H in CaF₂, muonium in MgO and the radicals ZnH, GaO and InO, HSE06's median miss was 5%, with eight within 30%, which passes our bars of 15% and three quarters. r²SCAN's was 5%, and LAK's 6%. But the only Ga and In among them, in GaO and InO, were 46 and 68% too small in HSE06, 30 and 44% in r²SCAN, and 10 and 12% in LAK. We found no measured coupling of a vacancy, or in a film.", "series": "Hyperfine couplings: added H atoms in amorphous Ga₂O₃", "cell": {"name": "cell 2, site 148", "atoms_with_no_defect": "Ga72 O108", "side_Å": 12.88, "film's_density_g/cm³": 5.26}, "charge": "0", "hydrogen_is": "unbonded H", "atoms_within_4_Å_of_the_defect_or_described_below,_by_their_numbers_in_this_cell,_xyz_in_Å": "H 180: 0.00 0.00 0.00; O 148: 1.99 0.55 0.84; O 144: 0.27 -1.70 -1.61; Ga 2: -0.38 -2.35 0.04; O 86: -1.98 1.22 -0.70; O 97: -2.01 -1.65 0.63; Ga 35: -0.88 2.54 -0.22; O 131: -0.34 -0.60 2.65; O 105: -0.22 2.34 1.45; Ga 39: 1.51 -0.50 2.29; O 113: 1.00 -2.33 1.29; Ga 14: 2.02 -1.23 -1.74; Ga 55: -3.02 -0.04 0.32; Ga 58: -1.01 1.16 2.64; Ga 19: 1.72 2.39 0.90; O 143: 0.97 2.82 -0.83; O 93: 2.56 0.63 -2.01; O 145: -2.70 0.92 1.95; Ga 20: 3.53 0.60 -0.27; Ga 8: -2.56 0.78 -2.40; O 158: 3.39 -1.40 -0.52; O 73: 1.24 1.14 3.45; O 147: -1.16 1.76 -3.37; Ga 13: -3.23 -2.92 1.18", "electrons": "one fewer than O²⁻, OH⁻, H⁻ and H₂ need, as with a neutral H atom or a hole on O", "energy_over_the_mean_of_the_two_neighbouring_charges'_forms_(at_−1,_the_one_that_was_searched_as_H⁻_on_metal)_in_HSE06_in_dft,_which_is_positive_if_this_form_is_never_the_stable_one_eV": 2.04, "spin's_spread": {"r²SCAN": 0.015, "LAK": 0.015, "HSE06": 0.013}, "atom_with_the_most_spin_in_its_sphere": {"r²SCAN": "H 180", "LAK": "H 180", "HSE06": "H 180"}, "nuclei,_which_are_any_H_and_the_atoms_with_the_most_spin_or_contact_density": [{"nucleus": "¹H of atom 180", "neighbours_(and_how_many_O_each_metal_has)": "no metal; nearest O at 2.23 and 2.35 Å", "spin_in_s,_p_and_d": {"r²SCAN": "0.351 0.001 0.000", "LAK": "0.356 0.001 0.000", "HSE06": "0.358 0.001 0.000"}, "isotropic_coupling_MHz": {"r²SCAN": 1339, "LAK": 1350, "HSE06": 1353}, "principal_values_MHz": {"r²SCAN": [1333, 1338, 1345], "LAK": [1345, 1350, 1356], "HSE06": [1348, 1353, 1359]}}, {"nucleus": "¹⁷O of atom 148", "neighbours_(and_how_many_O_each_metal_has)": "Ga at 1.86 Å (5 O), Ga at 1.86 Å (5 O), Ga at 1.90 Å (5 O); H at 2.23 Å", "from_the_defect_Å": 2.23, "in_the_perfect_film": "Ga at 1.86 Å (5 O), Ga at 1.86 Å (5 O), Ga at 1.91 Å (5 O)", "moved_from_there_Å": 0.09, "spin_in_s,_p_and_d": {"r²SCAN": "0.006 0.054 0.000", "LAK": "0.006 0.060 0.000", "HSE06": "0.005 0.047 0.000"}, "isotropic_coupling_MHz": {"r²SCAN": -47.2, "LAK": -51.8, "HSE06": -42.9}, "principal_values_MHz": {"r²SCAN": [-35.8, -35.9, -69.8], "LAK": [-40.0, -40.0, -75.5], "HSE06": [-32.9, -33.1, -62.6]}}, {"nucleus": "¹⁷O of atom 144", "neighbours_(and_how_many_O_each_metal_has)": "Ga at 1.82 Å (4 O), Ga at 1.88 Å (4 O), Ga at 1.98 Å (5 O)", "from_the_defect_Å": 2.35, "in_the_perfect_film": "Ga at 1.82 Å (4 O), Ga at 1.88 Å (4 O), Ga at 2.00 Å (5 O)", "moved_from_there_Å": 0.06, "spin_in_s,_p_and_d": {"r²SCAN": "0.005 0.046 0.000", "LAK": "0.005 0.050 0.000", "HSE06": "0.005 0.041 0.000"}, "isotropic_coupling_MHz": {"r²SCAN": -42.0, "LAK": -44.9, "HSE06": -39.0}, "principal_values_MHz": {"r²SCAN": [-31.9, -32.6, -61.6], "LAK": [-34.7, -35.4, -64.6], "HSE06": [-29.9, -30.6, -56.6]}}, {"nucleus": "⁶⁹Ga of atom 35", "neighbours": "O at 1.79, 1.81, 1.81 and 1.97 Å; nearest metal Ga at 2.84 Å", "from_the_defect_Å": 2.7, "in_the_perfect_film": "O at 1.79, 1.81, 1.82 and 1.97 Å; nearest metal Ga at 2.83 Å", "moved_from_there_Å": 0.05, "spin_in_s,_p_and_d": {"r²SCAN": "-0.001 -0.002 0.000", "LAK": "-0.001 -0.003 0.000", "HSE06": "-0.001 -0.002 0.000"}, "isotropic_coupling_MHz": {"r²SCAN": -22.0, "LAK": -22.9, "HSE06": -21.4}, "principal_values_MHz": {"r²SCAN": [-21.6, -21.9, -22.6], "LAK": [-22.4, -22.7, -23.7], "HSE06": [-20.8, -21.4, -22.0]}}, {"nucleus": "⁶⁹Ga of atom 13", "neighbours": "O at 1.80, 1.82, 1.83 and 1.85 Å; nearest metal Ga at 3.01 Å", "from_the_defect_Å": 4.52, "in_the_perfect_film": "O at 1.81, 1.82, 1.83 and 1.85 Å; nearest metal Ga at 3.01 Å", "moved_from_there_Å": 0.03, "spin_in_s,_p_and_d": {"r²SCAN": "0.001 0.002 0.001", "LAK": "0.001 0.002 0.000", "HSE06": "0.001 0.002 0.000"}, "isotropic_coupling_MHz": {"r²SCAN": 14.1, "LAK": 13.9, "HSE06": 11.9}, "principal_values_MHz": {"r²SCAN": [12.5, 12.7, 17.0], "LAK": [12.3, 12.5, 16.9], "HSE06": [10.6, 10.7, 14.6]}}, {"nucleus": "⁶⁹Ga of atom 14", "neighbours": "O at 1.82, 1.83, 1.84 and 1.96 Å; nearest metal Ga at 2.79 Å", "from_the_defect_Å": 2.94, "in_the_perfect_film": "O at 1.82, 1.83, 1.84 and 1.97 Å; nearest metal Ga at 2.77 Å", "moved_from_there_Å": 0.02, "spin_in_s,_p_and_d": {"r²SCAN": "-0.001 -0.001 0.000", "LAK": "-0.001 -0.001 0.000", "HSE06": "-0.001 -0.001 0.000"}, "isotropic_coupling_MHz": {"r²SCAN": -13.9, "LAK": -15.5, "HSE06": -12.9}, "principal_values_MHz": {"r²SCAN": [-13.6, -13.8, -14.2], "LAK": [-15.1, -15.4, -16.1], "HSE06": [-12.6, -13.0, -13.1]}}, {"nucleus": "⁶⁹Ga of atom 19", "neighbours": "O at 1.84, 1.86, 1.93, 1.99 and 2.02 Å; nearest metal Ga at 2.80 Å", "from_the_defect_Å": 3.08, "in_the_perfect_film": "O at 1.83, 1.86, 1.94, 1.99 and 2.02 Å; nearest metal Ga at 2.80 Å", "moved_from_there_Å": 0.03, "spin_in_s,_p_and_d": {"r²SCAN": "-0.001 -0.001 0.000", "LAK": "-0.001 -0.001 0.000", "HSE06": "-0.001 -0.001 0.000"}, "isotropic_coupling_MHz": {"r²SCAN": -11.8, "LAK": -15.0, "HSE06": -9.7}, "principal_values_MHz": {"r²SCAN": [-11.0, -12.1, -12.4], "LAK": [-14.0, -15.4, -15.5], "HSE06": [-9.0, -9.9, -10.3]}}, {"nucleus": "⁶⁹Ga of atom 2", "neighbours": "O at 1.86, 1.87, 1.88 and 1.89 Å; nearest metal Ga at 3.12 Å", "from_the_defect_Å": 2.38, "in_the_perfect_film": "O at 1.86, 1.87, 1.87 and 1.88 Å; nearest metal Ga at 3.11 Å", "moved_from_there_Å": 0.03, "spin_in_s,_p_and_d": {"r²SCAN": "-0.003 -0.002 0.004", "LAK": "-0.003 -0.003 0.003", "HSE06": "-0.003 -0.002 0.004"}, "isotropic_coupling_MHz": {"r²SCAN": -54.2, "LAK": -57.1, "HSE06": -52.7}, "principal_values_MHz": {"r²SCAN": [-49.5, -56.3, -56.7], "LAK": [-52.6, -59.0, -59.7], "HSE06": [-47.5, -55.1, -55.4]}}], "ESR_pattern's_standard_deviation_mT": {"whole": {"r²SCAN": 24.1, "LAK": 24.3, "HSE06": 24.3}, "without_the_nucleus_that_adds_most": {"r²SCAN": 2.6, "LAK": 2.8, "HSE06": 2.5}}, "run_times": ["r²SCAN single point with spin, and hyperfine couplings, in VASP (181 atoms): 1,085 s on 16 vCPUs (Intel Xeon).", "LAK single point with spin, and hyperfine couplings, in VASP (181 atoms): 2,304 s on 16 vCPUs (AMD EPYC).", "HSE06 single point with spin, and hyperfine couplings, in VASP (181 atoms): 3,874 s on 32 vCPUs (AMD EPYC)."]}